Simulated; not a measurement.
{"material": "amorphous Ge₂₄Sb₈S₅₀Te₁₈", "nominal_atomic_percent": {"Ge": 24.0, "S": 50.0, "Sb": 8.0, "Te": 18.0}, "how_its_cells_were_made": "A learned potential (a NEP) cooled 6 melts of about 100 atoms (starting temperature 1200 K) at 0.7 K/ps, under 0.3 GPa, and another, PET-MAD, annealed them. VASP, in r²SCAN+rVV10 without spin, then relaxed each glass's atoms and volume at 0 K. The melts were cooled under a load, which was chosen to bring six trial glasses near their measured densities. So fast a quench leaves more disorder than a real glass has, and the composition may really crystallise or unmix.", "cell": "Number 5 of 6. One cell's values scatter about the glass's.", "atoms_in_the_cell": {"Ge": 24, "S": 50, "Sb": 8, "Te": 18}, "structure": {"method": "A learned potential's quench, last relaxed in r²SCAN+rVV10 by our DFT code.", "cubic_cell_side_angstrom": 14.319, "positions_angstrom": {"Ge": [[1.27, 13.65, 12.74], [3.72, 8.54, 5.68], [7.89, 12.6, 0.28], [11.27, 11.09, 7.75], [3.35, 1.39, 10.41], [9.71, 5.52, 7.96], [9.15, 7.6, 3.98], [9.34, 10.32, 5.12], [6.6, 0.43, 9.33], [1.0, 3.27, 4.1], [9.51, 1.99, 7.93], [12.67, 3.83, 1.89], [3.66, 4.69, 9.3], [13.46, 12.09, 10.23], [7.12, 1.0, 5.67], [12.32, 3.3, 13.13], [2.72, 7.88, 0.62], [11.44, 3.51, 10.33], [11.56, 10.11, 12.55], [11.96, 12.17, 4.09], [2.14, 11.65, 0.45], [2.76, 6.98, 12.12], [6.12, 6.64, 7.99], [3.2, 8.01, 8.95]], "S": [[8.31, 5.65, 4.52], [6.48, 2.92, 4.71], [12.15, 8.69, 14.14], [13.05, 10.81, 2.72], [2.56, 2.78, 8.85], [6.46, 12.57, 9.66], [9.11, 11.23, 7.14], [11.93, 5.06, 0.16], [3.18, 13.64, 9.65], [8.43, 3.81, 7.35], [1.31, 6.57, 13.73], [5.51, 1.71, 10.83], [11.48, 12.67, 9.36], [11.35, 5.5, 6.42], [10.52, 2.49, 12.08], [8.71, 1.02, 9.78], [5.76, 4.51, 8.57], [11.17, 3.76, 3.5], [9.3, 0.69, 6.13], [3.63, 5.01, 11.52], [10.81, 8.66, 5.07], [7.64, 9.27, 4.16], [4.25, 8.15, 13.33], [3.23, 9.7, 7.53], [5.74, 1.12, 7.43], [10.35, 5.44, 10.08], [12.77, 11.66, 6.13], [11.66, 2.28, 8.47], [2.9, 3.92, 5.05], [8.29, 7.27, 7.88], [0.63, 11.42, 8.72], [1.85, 8.39, 10.65], [4.5, 10.09, 4.27], [14.06, 14.05, 11.13], [1.33, 1.31, 3.04], [0.32, 12.95, 0.32], [5.36, 7.01, 5.89], [13.6, 10.51, 11.77], [1.39, 9.66, 1.1], [13.87, 2.59, 5.66], [5.32, 7.89, 9.65], [3.51, 12.48, 2.01], [9.94, 7.1, 1.96], [13.43, 3.91, 11.26], [12.24, 14.31, 3.61], [2.48, 6.08, 8.05], [2.83, 12.02, 12.66], [0.22, 4.81, 2.69], [9.78, 12.04, 3.74], [7.76, 14.09, 12.85]], "Sb": [[14.31, 0.31, 4.87], [5.3, 1.12, 0.19], [1.33, 13.69, 8.02], [9.18, 4.75, 2.35], [2.41, 11.3, 3.95], [11.01, 10.03, 1.53], [8.36, 12.28, 11.25], [4.22, 2.0, 4.13]], "Te": [[4.04, 3.23, 1.58], [6.14, 5.22, 0.37], [2.23, 1.76, 12.75], [7.55, 0.69, 1.97], [13.48, 5.67, 7.52], [13.2, 1.66, 0.55], [7.97, 8.86, 14.24], [11.8, 8.77, 8.8], [3.69, 6.7, 2.63], [7.33, 2.93, 13.66], [1.57, 7.56, 4.58], [6.52, 10.6, 12.63], [14.22, 8.24, 6.94], [9.88, 9.12, 10.81], [10.75, 12.22, 13.98], [7.98, 6.52, 12.84], [3.26, 13.13, 6.02], [6.48, 13.39, 4.06]]}}, "density": {"method": "The volume that VASP's r²SCAN+rVV10 gave after the learned potential's quench.", "known_error": "It was about 4% under the measured density in 32 chalcogenide glasses and films.", "g_per_cm3": 3.74}, "thermal_conductivity": {"method": "Calculated by the harmonic theory of Allen and Feldman, in r²SCAN+rVV10 without spin, by our plane-wave PAW DFT code. That relaxed the cell's atoms again at its volume, to 0.003 eV/Å, and found its force constants by perturbation theory, at 300 eV and Γ. They were interpolated to 4×4×4 wavevectors, with the long-ranged forces of the Born charges. A mode's diffusivity sums its couplings to the others by the heat flux, and we gave that sum's delta function a Gaussian's standard deviation of 0.49 meV, which is four spacings of the lower half of the modes. The modes have Bose–Einstein statistics, and the structure is frozen at every temperature. Anharmonicity, the long free paths of sound waves, any electrons' heat and a film's interfaces are left out.", "known_error": "It usually reads low, and it failed its check on changes. For about 35 chalcogenide glasses and films at room temperature, it gave a median of about 0.75 of the measured value, and 0.6 to 1.15 for eight in ten. Most bulk selenides read about 0.7, as did Ge₂Sb₂Te₅, the best-measured film, while one laboratory's films and two Te-rich glasses mostly read high. It followed the changes among bulk Ge–Ga–Se glasses, but among like tellurides it did worse than assuming none. Other temperatures are unchecked, and many such glasses soften or crystallise below 600 K.", "at_300_k_w_per_m_k": 0.178, "along_x_y_and_z_at_300_k_w_per_m_k": [0.153, 0.155, 0.225], "by_temperature_w_per_m_k": {"100 K": 0.15, "150 K": 0.164, "200 K": 0.171, "250 K": 0.175, "300 K": 0.178, "400 K": 0.18, "500 K": 0.182, "600 K": 0.183}}, "dielectric_response": {"method": "Perturbation theory in r²SCAN+rVV10 by our DFT code, on one shifted k-point, with the ions' part from the harmonic modes at Γ. One soft mode can dominate that part in a cell.", "known_error": "These weren't checked against measurements, and defect levels in a quenched cell's gap can inflate them. In 99 chalcogenide cells the electronic constant was a median 6% above that of a method in VASP, and the static one 9%.", "electronic_dielectric_constant": 7.12, "static_dielectric_constant": 13.2, "mean_born_charges_e": {"Ge": 2.7, "S": -1.56, "Sb": 2.63, "Te": -0.44}}, "run_times": ["r²SCAN+rVV10 relaxation, perturbation theory with a field and Allen–Feldman sums in our DFT code (100 atoms): 708 s on 16 vCPUs (AMD EPYC)."]}